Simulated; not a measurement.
{"formula": "Ag6Al5", "space_group": "Cm", "property": "optical response and colour of a metal", "method": {"name": "r²SCAN", "program": "dft", "known_error": "In our tests on 21 metals, its reflectance near 633 nm missed the measured one by 4 percentage points in the median, but by 19 to 28 in copper, TiN and AuAl₂, and in an earlier test by 38 in VN."}, "notes": ["The spectrum is that of independent particles, without local fields or spin–orbit coupling. The free electrons' damping isn't calculated, but taken as 0.1 eV. The transitions between bands are smeared by 0.1 eV, and their lifetimes, which would smooth peaks and dips, are left out.", "A reflectance is a flat surface's at normal incidence, and the colour is that of its mirror reflection in daylight. They and ε are means over polarisations. The film is free-standing and has that mean ε, and the sunlight is AM1.5G. The sphere is far smaller than the wavelength, and a value for a range is a mean over photon energy.", "r²SCAN puts the filled d bands of Ag too high, so any transitions from them begin too low, in a true metal by some tenths of an eV.", "The lowest plasmon is taken as the first energy at which ε₁ rises through zero with an ε₂ under 2, or under 5 if that zero is sharp. The strongest peak of energy loss can lie far higher. Over 8 eV ε₁ often grazes zero, so the plasmon can be many eV wide, and another zero could have counted. Its energy hasn't been tested against measurement."], "structure": {"cell": {"a": 14.839, "b": 2.909, "c": 8.408, "beta": 91.64}, "sites": [["Ag", "2a", 0, 0, 0], ["Ag", "2a", 0.0843, 0, 0.4357], ["Ag", "2a", 0.1793, 0, 0.898], ["Ag", "2a", 0.3659, 0, 0.8011], ["Ag", "2a", 0.7259, 0, 0.6146], ["Ag", "2a", 0.816, 0, 0.0927], ["Al", "2a", 0.2709, 0, 0.3568], ["Al", "2a", 0.4501, 0, 0.2662], ["Al", "2a", 0.5466, 0, 0.7195], ["Al", "2a", 0.6367, 0, 0.1687], ["Al", "2a", 0.9082, 0, 0.5397]], "relaxed_in": "r²SCAN", "starting_structure": "a calculated one from the Alexandria database"}, "values": {"unscreened_plasma_energy_of_free_electrons_eV": 5.67, "least_unscreened_plasma_energy_over_polarisations_eV": 4.76, "polarisation_of_plasmon_and_onset": "in the direction in which the crystal conducts best", "lowest_plasmon_eV": 11.4, "interband_onset_eV": null, "reflectance_percent": {"450 nm": 74, "550 nm": 77, "633 nm": 78, "650 nm": 78}, "permittivity_at_633_nm": {"ε1": -23, "ε2": 21}, "interband_ε2": {"0.5 eV": 186, "0.75 eV": 100, "1 eV": 59, "1.25 eV": 41, "1.5 eV": 32, "2 eV": 20, "3 eV": 9.5, "5 eV": 3.2}, "plasmonic_quality_−ε1/ε2_at_633_nm": 1.1, "colour_CIELAB": {"L*": 90, "a*": 0, "b*": 2, "C*": 2}, "sunlight_absorbed_by_an_opaque_piece_percent": 21, "daylight_through_a_10_nm_film_percent": 19, "width_of_hyperbolic_range_eV": 0.0, "absorption_of_a_small_sphere_in_water_um2_per_um3": {"400 to 700 nm": 10, "700 to 1350 nm": 2.2}, "mean_interband_ε2_from_800_to_2500_nm": 72}, "ground_state": {"method": "r²SCAN", "program": "dft", "energy_above_hull_meV_per_atom": 36, "magnetic_order": "none"}, "notes_on_the_results": {"notes": ["The free electrons' plasma energy is 5.67 eV (6.3 at 35° from a, 5.8 along b and 4.8 at 33° from c). The plasmon is given for light polarised in the direction in which the crystal conducts best. With the transitions between bands, the lowest plasmon lies at 11.40 eV, where that polarisation's ε₁ rises through zero and ε₂, with the free electrons' part, is 1.4.", "For light polarised in the direction in which the crystal conducts best, the ε₂ of the transitions between bands is already over 1 at 0.3 eV, the lowest energy that is looked at, so no onset is given. A clear window, in which it stays under 1 just above the plasmon, is looked for only where the plasmon lies under 5 eV.", "At 633 nm, by axis, ε is −26 + 16i along b, −26 + 19i at 33° from a and −16 + 29i at 32° from c. Depending on the polarisation, the reflectance runs from 70 to 83%, a contrast of 12 points by the unrounded values.", "The absorption of a small sphere of it in water has no strong, clear peak between 0.5 and 5 eV, but rises to 165 μm² per μm³ by 5 eV. The sphere's plasmon needs ε₁ near −3.5 and a small ε₂."]}, "run_times": {"this_property": ["r²SCAN single point with independent-particle optics (11 atoms, 375 k-points, 55 empty bands): 22 min on 16 vCPUs (AMD EPYC)."]}}